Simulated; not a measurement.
{"series": "Core levels of the products of the adsorption of the β-diketones on hydroxylated monoclinic HfO₂(-111), with 2.3 terminal OH and 2.3 bridging OH per nm²", "what_changes": "the end groups", "about": "These values are gathered from the members' own records, and the series may have further members that aren't given here. A pair of members is compared in the methods that have both. The methods disagree on it if two put it in opposite orders, each by more than any stated margin, and it's otherwise too close to tell if one is within that margin. Signs are counted likewise. A percentage is null where the mean size is within the margin. Agreement between methods doesn't show that they're right.", "quantities": [{"quantity": "O 1s binding energy from the clean face's vacuum level, in eV", "methods_and_checks": ["Plane-wave PAW DFT in VASP 6.6.1, as the difference of total energies with and without a core hole, corrected on a surface for the hole's periodic images. Each functional takes the same structure, which r²SCAN+rVV10 in our DFT code relaxed, mostly from a learned potential's proposal. Each element's binding energies are tied to one measured line, so the functionals' agreement on their size shows little, and it's their changes between members that test them. The runs have a frozen core, and on our test molecules r²SCAN's 2p shifts of Al, Si, P and S were on average 6 to 7% larger than all-electron PySCF's, by up to 0.6 eV, and some metals' were off by as large a share or more. A small shift whose initial- and final-state parts nearly cancel can be off by a larger one. A member with unlike atoms of an element gives the sort that its note names. Unless the quantity names an element, that atom can be of another element from one member to the next, as the one that binds comes first. Outside metals each face has its own zero, its vacuum level, so a change of binding energy between faces includes that of their potentials, and spectra wouldn't show it as it stands. Members can differ in their site and coverage, and their own records have the known errors."], "members": [{"member": "Hacac", "note": "1s of O in C5H7O2, bonded to C, and to Hf of the surface; its sort is unchecked against measurements", "r²SCAN": 536.76, "HSE06": 536.7, "PBEsol": 536.81}, {"member": "Hhfac", "note": "1s of O in C5HF6O2, bonded to C, and to Hf of the surface; its sort is unchecked against measurements", "r²SCAN": 537.23, "HSE06": 537.18, "PBEsol": 537.22}, {"member": "Hthd", "note": "1s of O in C11H19O2, bonded to C, and to Hf of the surface; its sort is unchecked against measurements", "r²SCAN": 536.65, "HSE06": 536.57, "PBEsol": 536.72}], "agreement": {"margin": 0.1, "all methods": {"on_each_member's_sign": {"agree": 3, "disagree": 0}, "on_each_pair's_order": {"agree": 2, "disagree": 0, "too_close_to_tell": 1}}, "HSE06 against r²SCAN": {"on_each_member's_sign": {"agree": 3, "disagree": 0}, "on_each_pair's_order": {"agree": 3, "disagree": 0}, "mean_difference": -0.0633, "mean_absolute_difference_as_percent_of_the_mean_size": 0.0, "mean_absolute_difference_in_changes_between_members_as_percent_of_their_mean_size": 5.2}, "PBEsol against r²SCAN": {"on_each_member's_sign": {"agree": 3, "disagree": 0}, "on_each_pair's_order": {"agree": 2, "disagree": 0, "too_close_to_tell": 1}, "mean_difference": 0.0367, "mean_absolute_difference_as_percent_of_the_mean_size": 0.0, "mean_absolute_difference_in_changes_between_members_as_percent_of_their_mean_size": 13.8}}}, {"quantity": "shift of the named atom's line from the free molecule's, in eV", "methods_and_checks": ["Plane-wave PAW DFT in VASP 6.6.1, as the difference of total energies with and without a core hole, corrected on a surface for the hole's periodic images. Each functional takes the same structure, which r²SCAN+rVV10 in our DFT code relaxed, mostly from a learned potential's proposal. Each element's binding energies are tied to one measured line, so the functionals' agreement on their size shows little, and it's their changes between members that test them. The runs have a frozen core, and on our test molecules r²SCAN's 2p shifts of Al, Si, P and S were on average 6 to 7% larger than all-electron PySCF's, by up to 0.6 eV, and some metals' were off by as large a share or more. A small shift whose initial- and final-state parts nearly cancel can be off by a larger one. A member with unlike atoms of an element gives the sort that its note names. Unless the quantity names an element, that atom can be of another element from one member to the next, as the one that binds comes first. Outside metals each face has its own zero, its vacuum level, so a change of binding energy between faces includes that of their potentials, and spectra wouldn't show it as it stands. Members can differ in their site and coverage, and their own records have the known errors."], "members": [{"member": "Hacac", "note": "1s of O in C5H7O2, bonded to C, and to Hf of the surface; counted from free Hacac's O bonded to C; its sort is unchecked against measurements", "r²SCAN": -0.46, "HSE06": -0.49, "PBEsol": -0.52}, {"member": "Hhfac", "note": "1s of O in C5HF6O2, bonded to C, and to Hf of the surface; counted from free Hhfac's O bonded to C; its sort is unchecked against measurements", "r²SCAN": -1.68, "HSE06": -1.74, "PBEsol": -1.73}, {"member": "Hthd", "note": "1s of O in C11H19O2, bonded to C, and to Hf of the surface; counted from free Hthd's O bonded to C; its sort is unchecked against measurements", "r²SCAN": -0.31, "HSE06": -0.35, "PBEsol": -0.37}], "agreement": {"margin": 0.1, "all methods": {"on_each_member's_sign": {"agree": 3, "disagree": 0}, "on_each_pair's_order": {"agree": 3, "disagree": 0}}, "HSE06 against r²SCAN": {"on_each_member's_sign": {"agree": 3, "disagree": 0}, "on_each_pair's_order": {"agree": 3, "disagree": 0}, "mean_difference": -0.0433, "mean_absolute_difference_as_percent_of_the_mean_size": 5.3, "mean_absolute_difference_in_changes_between_members_as_percent_of_their_mean_size": 2.2}, "PBEsol against r²SCAN": {"on_each_member's_sign": {"agree": 3, "disagree": 0}, "on_each_pair's_order": {"agree": 3, "disagree": 0}, "mean_difference": -0.0567, "mean_absolute_difference_as_percent_of_the_mean_size": 6.9, "mean_absolute_difference_in_changes_between_members_as_percent_of_their_mean_size": 0.7}}}, {"quantity": "C 1s binding energy from the clean face's vacuum level, in eV", "methods_and_checks": ["Plane-wave PAW DFT in VASP 6.6.1, as the difference of total energies with and without a core hole, corrected on a surface for the hole's periodic images. Each functional takes the same structure, which r²SCAN+rVV10 in our DFT code relaxed, mostly from a learned potential's proposal. Each element's binding energies are tied to one measured line, so the functionals' agreement on their size shows little, and it's their changes between members that test them. The runs have a frozen core, and on our test molecules r²SCAN's 2p shifts of Al, Si, P and S were on average 6 to 7% larger than all-electron PySCF's, by up to 0.6 eV, and some metals' were off by as large a share or more. A small shift whose initial- and final-state parts nearly cancel can be off by a larger one. A member with unlike atoms of an element gives the sort that its note names. Unless the quantity names an element, that atom can be of another element from one member to the next, as the one that binds comes first. Outside metals each face has its own zero, its vacuum level, so a change of binding energy between faces includes that of their potentials, and spectra wouldn't show it as it stands. Members can differ in their site and coverage, and their own records have the known errors."], "members": [{"member": "Hacac", "note": "1s of C in C5H7O2, bonded to O and 2 C; its own record has a doubt; its sort is unchecked against measurements. Its energy was slow to settle, probably as electrons drifted into a level that the hole pulls down, so every functional's value may include some or all of that transfer.", "HSE06": 292.46, "PBEsol": 292.17}, {"member": "Hhfac", "note": "1s of C in C5HF6O2, bonded to O and 2 C; its own record has a doubt; its sort is unchecked against measurements. Its energy was slow to settle, probably as electrons drifted into a level that the hole pulls down, so every functional's value may include some or all of that transfer.", "r²SCAN": 292.82, "HSE06": 293.13, "PBEsol": 292.67}, {"member": "Hthd", "note": "1s of C in C11H19O2, bonded to O and 2 C; its sort is unchecked against measurements", "r²SCAN": 291.91, "HSE06": 292.12, "PBEsol": 291.86}]}, {"quantity": "shift from the substrate's own line, of a surface atom that the species has changed, in eV", "methods_and_checks": ["Plane-wave PAW DFT in VASP 6.6.1, as the difference of total energies with and without a core hole, corrected on a surface for the hole's periodic images. Each functional takes the same structure, which r²SCAN+rVV10 in our DFT code relaxed, mostly from a learned potential's proposal. Each element's binding energies are tied to one measured line, so the functionals' agreement on their size shows little, and it's their changes between members that test them. The runs have a frozen core, and on our test molecules r²SCAN's 2p shifts of Al, Si, P and S were on average 6 to 7% larger than all-electron PySCF's, by up to 0.6 eV, and some metals' were off by as large a share or more. A small shift whose initial- and final-state parts nearly cancel can be off by a larger one. A member with unlike atoms of an element gives the sort that its note names. Unless the quantity names an element, that atom can be of another element from one member to the next, as the one that binds comes first. Outside metals each face has its own zero, its vacuum level, so a change of binding energy between faces includes that of their potentials, and spectra wouldn't show it as it stands. Members can differ in their site and coverage, and their own records have the known errors."], "members": [{"member": "Hacac", "note": "4f7/2 of surface Hf bonded to 6 O, and to O of the species; its sort is unchecked against measurements", "r²SCAN": 0.12, "HSE06": 0.13, "PBEsol": 0.12}, {"member": "Hhfac", "note": "4f7/2 of surface Hf bonded to 6 O, and to O of the species; its sort is unchecked against measurements", "r²SCAN": 0.15, "HSE06": 0.16, "PBEsol": 0.14}, {"member": "Hthd", "note": "4f7/2 of surface Hf bonded to 6 O, and to O of the species; its sort is unchecked against measurements", "r²SCAN": 0.12, "HSE06": 0.14, "PBEsol": 0.12}], "agreement": {"margin": 0.1, "all methods": {"on_each_member's_sign": {"agree": 3, "disagree": 0}, "on_each_pair's_order": {"agree": 0, "disagree": 0, "too_close_to_tell": 3}}, "HSE06 against r²SCAN": {"on_each_member's_sign": {"agree": 3, "disagree": 0}, "on_each_pair's_order": {"agree": 0, "disagree": 0, "too_close_to_tell": 3}, "mean_difference": 0.0133, "mean_absolute_difference_as_percent_of_the_mean_size": 10.3, "mean_absolute_difference_in_changes_between_members_as_percent_of_their_mean_size": null}, "PBEsol against r²SCAN": {"on_each_member's_sign": {"agree": 3, "disagree": 0}, "on_each_pair's_order": {"agree": 0, "disagree": 0, "too_close_to_tell": 3}, "mean_difference": -0.00333, "mean_absolute_difference_as_percent_of_the_mean_size": 2.6, "mean_absolute_difference_in_changes_between_members_as_percent_of_their_mean_size": null}}}]}